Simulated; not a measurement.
{"formula": "Mg5AgAu2", "space_group": "Pbam", "property": "Bader charges", "method": {"name": "r²SCAN, with Bader's analysis of the density", "program": "our DFT code", "known_error": "In our tests on over 100 crystals, our DFT code's and VASP's mean charges of an element differed by 0.01 e in the median, and by about 0.3 e at most, in perchlorates, where our DFT code's match a calculation with all the electrons."}, "notes": ["Sites are numbered by element in the order of the structure's list, and are given only where an element's atoms differ by 0.05 e or more.", "A Bader charge is not an oxidation state: in a salt it's usually smaller, and in an alloy it also counts how the atoms share the space.", "Our own script averages the atoms' charges, and gives any maximum of the density on a bond between two like atoms of a non-metal or metalloid to those atoms.", "Electrons between the atoms, as in an electride, count as an atom's unless the density has a maximum there.", "The values leave out spin–orbit coupling."], "structure": {"cell": {"a": 5.832, "b": 11.327, "c": 4.468}, "sites": [["Mg", "2a", 0, 0, 0], ["Mg", "4g", 0.1072, 0.2634, 0], ["Mg", "4h", 0.1788, 0.6129, 0.5], ["Ag", "2c", 0, 0.5, 0], ["Au", "4h", 0.1607, 0.8648, 0.5]], "relaxed_in": "r²SCAN", "starting_structure": "a calculated one from the Alexandria database"}, "values": {"mean_charges_e": {"Mg": 1.52, "Ag": -2.24, "Au": -2.68}, "charges_of_unlike_sites_e": {"Mg1": 1.54, "Mg2": 1.49, "Mg3": 1.54}, "mean_basin_volumes_Å3": {"Mg": 6.6, "Ag": 35.5, "Au": 39.5}}, "ground_state": {"method": "r²SCAN", "program": "our DFT code", "energy_above_hull_meV_per_atom": 45, "magnetic_order": "none"}, "run_times": {"this_property": ["Our DFT code, r²SCAN single point with Bader charges (16 atoms, 288 k-points): 16 s on 16 vCPUs (AMD EPYC)."]}}